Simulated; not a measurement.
{"formula": "YCuSb2", "space_group": "P4/nmm", "property": "surface energy and work function", "of": {"face": "(1 0 0)", "termination": "YCuSb2, with YCuSb2 at 2.13 Å beneath it as cut"}, "method": {"name": "r²SCAN on a slab", "program": "dft", "known_error": "In our r²SCAN tests, work functions were 0.2 eV too low on average and up to 0.7 (37 faces of 16 crystals), and five elements' mean surface energies within 21% of measurement; compounds' are untested."}, "notes": ["The surface stress is rough: in our test on one face of a metal, it went from 0.8 to 1.9 N/m with the mesh and the thickness.", "The slab is bare and stoichiometric. A learned potential (PET-OMat) chose its cut and starting positions, from which r²SCAN relaxed it. A reconstruction may have been missed, and no other thickness was tried.", "The values leave out spin–orbit coupling."], "structure": {"origin_choice": 2, "cell": {"a": 4.256, "c": 10.103}, "sites": [["Y", "2c", 0.25, 0.25, 0.2523], ["Cu", "2a", 0.75, 0.25, 0], ["Sb", "2b", 0.75, 0.25, 0.5], ["Sb", "2c", 0.25, 0.25, 0.8426]], "relaxed_in": "r²SCAN", "starting_structure": "a calculated one from the Materials Project", "slab": {"atoms": 24, "thickness_A": 12.8, "surface_cell": {"a": 4.26, "b": 10.1, "gamma": 90.0}}}, "values": {"surface_energy_J_per_m2": 0.85, "work_function_eV": 4.23, "tensile_surface_stress_averaged_over_directions_N_per_m": 1.0, "outer_atoms_move_out_from_slab_middle_A": {"Sb": 0.27, "Y": -0.3, "Cu": -0.53}}, "ground_state": {"method": "r²SCAN", "program": "dft", "energy_above_hull_meV_per_atom": 0, "magnetic_order": "none"}, "notes_on_the_results": {"notes": ["The cut breaks 14.0 Y–Sb (3.16 to 3.28 Å), 4.7 Cu–Cu (3.01 Å), 4.7 Cu–Sb (2.66 Å), 4.7 Sb–Sb (3.01 Å) and 4.7 Y–Cu (3.32 Å) bonds per nm², for the two new faces together."]}, "run_times": {"this_property": ["The learned potential PET-OMat, first guess at the structure, which DFT may not use (8 atoms): 9 s on 4 vCPUs (AMD EPYC).", "The learned potential PET-OMat, screening and relaxations of candidate slabs, 3 runs (at most 112 atoms): from 20 s (1 face) to 2.3 min (12 faces) on 16 vCPUs, summing to 3.1 min.", "r²SCAN relaxation in a fixed cell, 4 runs (cell with vacuum): from 16 s (16 atoms, 81 k-points, 4 steps) to 60 s (32 atoms, 45 k-points, 6 steps) on 16 vCPUs (AMD EPYC), summing to 2.9 min.", "r²SCAN single point, 5 runs: from 17 s (16 atoms, 169 k-points, cell with vacuum) to 49 s (32 atoms, 91 k-points, cell with vacuum) on 16 vCPUs (AMD EPYC), summing to 2.7 min.", "r²SCAN single point, 3 runs (8 atoms): from 29 s (1,183 k-points) to 69 s (1,248 k-points) on 4 vCPUs (AMD EPYC), summing to 2.8 min.", "Together these used 2.5 vCPU-hours.", "These runs were for 4 cuts of its faces together."]}}